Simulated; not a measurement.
{"formula": "KVS2", "space_group": "C2/c", "property": "orbital make-up of the electronic states", "method": {"name": "r²SCAN+rVV10, with Löwdin's projections of the states", "program": "our DFT code", "known_error": "In our tests on 61 crystals, our DFT code and VASP agreed within 0.05 eV on a centre and 1 point on a share nine times in ten, but another choice of orbitals often changes a share by 10 to 60% of itself, and typically moves a centre by 0.1 eV, or by 0.3 for an early metal's d and 0.7 for a metal's p."}, "notes": ["Our DFT code projects the states on free atoms' orbitals, made orthogonal by Löwdin's method, and our own script averages over energy, so counts and shares are approximate.", "A shell's centre is the mean energy of the middle 80% of its filled states, over all its element's atoms, and its marks are the means around their 10% and 90% points. Its count includes its share of the bonds, so a formally empty shell has one too.", "Energies are from the valence-band top, and states are counted down to −17 eV. A shell may have gaps between its marks, so its centre is a mean and needn't be a level. Weight in a distant band can pull a mark far out, and the centre too.", "The shares of the highest filled and the lowest empty state are means over any states that are degenerate with them. Those within 0.3 eV can differ, since a flatter band nearby can outweigh that state.", "The rest of the states lies in shells that aren't named, such as most elements' outer s, or in no orbital, as between the atoms. Most metals' empty p shells aren't projected on, so their neighbours' counts and shares take in part of that weight.", "The remaining notes are on the crystal's structure and ground state.", "Without a U, the gap in r²SCAN+rVV10 of a compound with moments on an open d shell can be several times too narrow.", "r²SCAN+rVV10 can choose the wrong magnetic order, or give one to a crystal that really has none."], "values": {"filled_shells": {"K 3p": {"electrons_per_atom": 6.0, "centre_eV": -14.63, "lower_mark_eV": -14.7, "upper_mark_eV": -14.5}, "V 3d": {"electrons_per_atom": 3.8, "centre_eV": -2.32, "lower_mark_eV": -5.6, "upper_mark_eV": -0.2}, "S 3p": {"electrons_per_atom": 4.8, "centre_eV": -3.57, "lower_mark_eV": -4.6, "upper_mark_eV": -2.4}}, "shares_within_0.3_eV_of_the_valence_band_top_percent": {"V 3d": 81, "S 3p": 13, "the rest": 7}, "shares_within_0.3_eV_of_the_conduction_band_bottom_percent": {"V 3d": 73, "S 3p": 19, "the rest": 8}, "shares_of_the_highest_filled_state_percent": {"V 3d": 76, "S 3p": 22, "the rest": 3}, "shares_of_the_lowest_empty_state_percent": {"V 3d": 74, "S 3p": 21, "the rest": 6}}, "structure": {"cell": {"a": 12.747, "b": 5.666, "c": 12.885, "beta": 119.28}, "sites": [["K", "8f", 0.1845, 0.113, 0.1045], ["V", "4e", 0, 0.3647, 0.25], ["V", "4e", 0, 0.8798, 0.25], ["S", "8f", 0.036, 0.372, 0.6381], ["S", "8f", 0.1583, 0.1175, 0.3532]], "relaxed_in": "r²SCAN+rVV10", "starting_structure": "a calculated one, made by putting other elements into a structure from the Materials Project or the Crystallography Open Database and relaxing it with the learned potential PET-OMat"}, "ground_state": {"method": "r²SCAN+rVV10", "program": "our DFT code", "energy_above_hull_meV_per_atom": 91, "magnetic_order": "antiferromagnetic"}, "notes_on_the_results": {"notes": ["The highest energy at which K 3p holds most of the states is −14.51 eV, and the next band begins 0.50 eV above that.", "The remaining notes are on the crystal's structure and ground state.", "The crystal's relaxation began in space group Fddd with 16 atoms in the primitive cell, and didn't keep that symmetry.", "Another structure of this formula, one built by analogy with a form of KCrS₂, in space group R-3m, lies 56 meV per atom below the crystal."]}, "run_times": {"this_property": ["Our DFT code, r²SCAN+rVV10 single point with density of states (32 atoms, 45 k-points, 270-point k-mesh for the density of states, spin-polarised): 6.5 min on 16 vCPUs (Intel Xeon)."]}}